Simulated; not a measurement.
{"series": "Core levels after adsorption of thiophene on monoclinic HfO₂(-111)", "what_changes": "how the surface is ended", "about": "These values are gathered from the members' own records, and the series may have further members that aren't given here. A pair of members is compared in the methods that have both. The methods disagree on it if two put it in opposite orders, each by more than any stated margin, and it's otherwise too close to tell if one is within that margin. Signs are counted likewise. A percentage is null where the mean size is within the margin. Agreement between methods doesn't show that they're right.", "quantities": [{"quantity": "S 2p3/2 binding energy from the clean face's vacuum level, in eV", "methods_and_checks": ["Plane-wave PAW DFT in VASP 6.6.1, as the difference of total energies with and without a core hole, corrected on a surface for the hole's periodic images. Each functional takes the same structure, which r²SCAN+rVV10 in our DFT code relaxed, mostly from a learned potential's proposal. Each element's binding energies are tied to one measured line, so the functionals' agreement on their size shows little, and it's their changes between members that test them. The runs have a frozen core, and on our test molecules r²SCAN's 2p shifts of Al, Si, P and S were on average 6 to 7% larger than all-electron PySCF's, by up to 0.6 eV, and some metals' were off by as large a share or more. A small shift whose initial- and final-state parts nearly cancel can be off by a larger one. A member with unlike atoms of an element gives the sort that its note names. Unless the quantity names an element, that atom can be of another element from one member to the next, as the one that binds comes first. Outside metals each face has its own zero, its vacuum level, so a change of binding energy between faces includes that of their potentials, and spectra wouldn't show it as it stands. Members can differ in their site and coverage, and their own records have the known errors."], "members": [{"member": "bare monoclinic HfO₂(-111)", "note": "2p3/2 of S in thiophene, bonded to 2 C, and to Hf of the surface; its sort is unchecked against measurements", "r²SCAN": 169.71, "HSE06": 169.76, "PBEsol": 169.69}, {"member": "hydroxylated monoclinic HfO₂(-111), with 2.3 terminal OH and 2.3 bridging OH per nm²", "note": "2p3/2 of S in thiophene, bonded to 2 C, and to Hf of the surface; its sort is unchecked against measurements", "r²SCAN": 169.4, "HSE06": 169.45, "PBEsol": 169.38}], "agreement": {"margin": 0.1, "all methods": {"on_each_member's_sign": {"agree": 2, "disagree": 0}, "on_each_pair's_order": {"agree": 1, "disagree": 0}}, "HSE06 against r²SCAN": {"on_each_member's_sign": {"agree": 2, "disagree": 0}, "on_each_pair's_order": {"agree": 1, "disagree": 0}, "mean_difference": 0.05, "mean_absolute_difference_as_percent_of_the_mean_size": 0.0, "mean_absolute_difference_in_changes_between_members_as_percent_of_their_mean_size": 0.0}, "PBEsol against r²SCAN": {"on_each_member's_sign": {"agree": 2, "disagree": 0}, "on_each_pair's_order": {"agree": 1, "disagree": 0}, "mean_difference": -0.02, "mean_absolute_difference_as_percent_of_the_mean_size": 0.0, "mean_absolute_difference_in_changes_between_members_as_percent_of_their_mean_size": 0.0}}}, {"quantity": "shift from free thiophene's S bonded to 2 C, in eV", "methods_and_checks": ["Plane-wave PAW DFT in VASP 6.6.1, as the difference of total energies with and without a core hole, corrected on a surface for the hole's periodic images. Each functional takes the same structure, which r²SCAN+rVV10 in our DFT code relaxed, mostly from a learned potential's proposal. Each element's binding energies are tied to one measured line, so the functionals' agreement on their size shows little, and it's their changes between members that test them. The runs have a frozen core, and on our test molecules r²SCAN's 2p shifts of Al, Si, P and S were on average 6 to 7% larger than all-electron PySCF's, by up to 0.6 eV, and some metals' were off by as large a share or more. A small shift whose initial- and final-state parts nearly cancel can be off by a larger one. A member with unlike atoms of an element gives the sort that its note names. Unless the quantity names an element, that atom can be of another element from one member to the next, as the one that binds comes first. Outside metals each face has its own zero, its vacuum level, so a change of binding energy between faces includes that of their potentials, and spectra wouldn't show it as it stands. Members can differ in their site and coverage, and their own records have the known errors."], "members": [{"member": "bare monoclinic HfO₂(-111)", "note": "2p3/2 of S in thiophene, bonded to 2 C, and to Hf of the surface; counted from free thiophene's S bonded to 2 C; its sort is unchecked against measurements", "r²SCAN": -0.13, "HSE06": -0.11, "PBEsol": -0.2}, {"member": "hydroxylated monoclinic HfO₂(-111), with 2.3 terminal OH and 2.3 bridging OH per nm²", "note": "2p3/2 of S in thiophene, bonded to 2 C, and to Hf of the surface; counted from free thiophene's S bonded to 2 C; its sort is unchecked against measurements", "r²SCAN": -0.44, "HSE06": -0.41, "PBEsol": -0.52}], "agreement": {"margin": 0.1, "all methods": {"on_each_member's_sign": {"agree": 2, "disagree": 0}, "on_each_pair's_order": {"agree": 1, "disagree": 0}}, "HSE06 against r²SCAN": {"on_each_member's_sign": {"agree": 2, "disagree": 0}, "on_each_pair's_order": {"agree": 1, "disagree": 0}, "mean_difference": 0.025, "mean_absolute_difference_as_percent_of_the_mean_size": 8.8, "mean_absolute_difference_in_changes_between_members_as_percent_of_their_mean_size": 3.2}, "PBEsol against r²SCAN": {"on_each_member's_sign": {"agree": 2, "disagree": 0}, "on_each_pair's_order": {"agree": 1, "disagree": 0}, "mean_difference": -0.075, "mean_absolute_difference_as_percent_of_the_mean_size": 26.3, "mean_absolute_difference_in_changes_between_members_as_percent_of_their_mean_size": 3.2}}}, {"quantity": "C 1s binding energy from the clean face's vacuum level, in eV", "methods_and_checks": ["Plane-wave PAW DFT in VASP 6.6.1, as the difference of total energies with and without a core hole, corrected on a surface for the hole's periodic images. Each functional takes the same structure, which r²SCAN+rVV10 in our DFT code relaxed, mostly from a learned potential's proposal. Each element's binding energies are tied to one measured line, so the functionals' agreement on their size shows little, and it's their changes between members that test them. The runs have a frozen core, and on our test molecules r²SCAN's 2p shifts of Al, Si, P and S were on average 6 to 7% larger than all-electron PySCF's, by up to 0.6 eV, and some metals' were off by as large a share or more. A small shift whose initial- and final-state parts nearly cancel can be off by a larger one. A member with unlike atoms of an element gives the sort that its note names. Unless the quantity names an element, that atom can be of another element from one member to the next, as the one that binds comes first. Outside metals each face has its own zero, its vacuum level, so a change of binding energy between faces includes that of their potentials, and spectra wouldn't show it as it stands. Members can differ in their site and coverage, and their own records have the known errors."], "members": [{"member": "bare monoclinic HfO₂(-111)", "note": "1s of C in thiophene, bonded to H, C and S; its sort is unchecked against measurements", "r²SCAN": 290.37, "HSE06": 290.47, "PBEsol": 290.41}, {"member": "hydroxylated monoclinic HfO₂(-111), with 2.3 terminal OH and 2.3 bridging OH per nm²", "note": "1s of C in thiophene, bonded to H, C and S; its sort is unchecked against measurements", "r²SCAN": 290.06, "HSE06": 290.15, "PBEsol": 290.09}], "agreement": {"margin": 0.1, "all methods": {"on_each_member's_sign": {"agree": 2, "disagree": 0}, "on_each_pair's_order": {"agree": 1, "disagree": 0}}, "HSE06 against r²SCAN": {"on_each_member's_sign": {"agree": 2, "disagree": 0}, "on_each_pair's_order": {"agree": 1, "disagree": 0}, "mean_difference": 0.095, "mean_absolute_difference_as_percent_of_the_mean_size": 0.0, "mean_absolute_difference_in_changes_between_members_as_percent_of_their_mean_size": 3.2}, "PBEsol against r²SCAN": {"on_each_member's_sign": {"agree": 2, "disagree": 0}, "on_each_pair's_order": {"agree": 1, "disagree": 0}, "mean_difference": 0.035, "mean_absolute_difference_as_percent_of_the_mean_size": 0.0, "mean_absolute_difference_in_changes_between_members_as_percent_of_their_mean_size": 3.2}}}, {"quantity": "shift from free thiophene's C bonded to H, C and S, in eV", "methods_and_checks": ["Plane-wave PAW DFT in VASP 6.6.1, as the difference of total energies with and without a core hole, corrected on a surface for the hole's periodic images. Each functional takes the same structure, which r²SCAN+rVV10 in our DFT code relaxed, mostly from a learned potential's proposal. Each element's binding energies are tied to one measured line, so the functionals' agreement on their size shows little, and it's their changes between members that test them. The runs have a frozen core, and on our test molecules r²SCAN's 2p shifts of Al, Si, P and S were on average 6 to 7% larger than all-electron PySCF's, by up to 0.6 eV, and some metals' were off by as large a share or more. A small shift whose initial- and final-state parts nearly cancel can be off by a larger one. A member with unlike atoms of an element gives the sort that its note names. Unless the quantity names an element, that atom can be of another element from one member to the next, as the one that binds comes first. Outside metals each face has its own zero, its vacuum level, so a change of binding energy between faces includes that of their potentials, and spectra wouldn't show it as it stands. Members can differ in their site and coverage, and their own records have the known errors."], "members": [{"member": "bare monoclinic HfO₂(-111)", "note": "1s of C in thiophene, bonded to H, C and S; counted from free thiophene's C bonded to H, C and S; its sort is unchecked against measurements", "r²SCAN": -0.35, "HSE06": -0.31, "PBEsol": -0.41}, {"member": "hydroxylated monoclinic HfO₂(-111), with 2.3 terminal OH and 2.3 bridging OH per nm²", "note": "1s of C in thiophene, bonded to H, C and S; counted from free thiophene's C bonded to H, C and S; its sort is unchecked against measurements", "r²SCAN": -0.65, "HSE06": -0.63, "PBEsol": -0.73}], "agreement": {"margin": 0.1, "all methods": {"on_each_member's_sign": {"agree": 2, "disagree": 0}, "on_each_pair's_order": {"agree": 1, "disagree": 0}}, "HSE06 against r²SCAN": {"on_each_member's_sign": {"agree": 2, "disagree": 0}, "on_each_pair's_order": {"agree": 1, "disagree": 0}, "mean_difference": 0.03, "mean_absolute_difference_as_percent_of_the_mean_size": 6.0, "mean_absolute_difference_in_changes_between_members_as_percent_of_their_mean_size": 6.7}, "PBEsol against r²SCAN": {"on_each_member's_sign": {"agree": 2, "disagree": 0}, "on_each_pair's_order": {"agree": 1, "disagree": 0}, "mean_difference": -0.07, "mean_absolute_difference_as_percent_of_the_mean_size": 14.0, "mean_absolute_difference_in_changes_between_members_as_percent_of_their_mean_size": 6.7}}}, {"quantity": "shift from free thiophene's C bonded to H and 2 C, in eV", "methods_and_checks": ["Plane-wave PAW DFT in VASP 6.6.1, as the difference of total energies with and without a core hole, corrected on a surface for the hole's periodic images. Each functional takes the same structure, which r²SCAN+rVV10 in our DFT code relaxed, mostly from a learned potential's proposal. Each element's binding energies are tied to one measured line, so the functionals' agreement on their size shows little, and it's their changes between members that test them. The runs have a frozen core, and on our test molecules r²SCAN's 2p shifts of Al, Si, P and S were on average 6 to 7% larger than all-electron PySCF's, by up to 0.6 eV, and some metals' were off by as large a share or more. A small shift whose initial- and final-state parts nearly cancel can be off by a larger one. A member with unlike atoms of an element gives the sort that its note names. Unless the quantity names an element, that atom can be of another element from one member to the next, as the one that binds comes first. Outside metals each face has its own zero, its vacuum level, so a change of binding energy between faces includes that of their potentials, and spectra wouldn't show it as it stands. Members can differ in their site and coverage, and their own records have the known errors."], "members": [{"member": "bare monoclinic HfO₂(-111)", "note": "1s of C in thiophene, bonded to H and 2 C; counted from free thiophene's C bonded to H and 2 C; its sort is unchecked against measurements", "r²SCAN": -0.15, "HSE06": -0.13, "PBEsol": -0.21}, {"member": "hydroxylated monoclinic HfO₂(-111), with 2.3 terminal OH and 2.3 bridging OH per nm²", "note": "1s of C in thiophene, bonded to H and 2 C; counted from free thiophene's C bonded to H and 2 C; its sort is unchecked against measurements", "r²SCAN": -0.5, "HSE06": -0.47, "PBEsol": -0.57}], "agreement": {"margin": 0.1, "all methods": {"on_each_member's_sign": {"agree": 2, "disagree": 0}, "on_each_pair's_order": {"agree": 1, "disagree": 0}}, "HSE06 against r²SCAN": {"on_each_member's_sign": {"agree": 2, "disagree": 0}, "on_each_pair's_order": {"agree": 1, "disagree": 0}, "mean_difference": 0.025, "mean_absolute_difference_as_percent_of_the_mean_size": 7.7, "mean_absolute_difference_in_changes_between_members_as_percent_of_their_mean_size": 2.9}, "PBEsol against r²SCAN": {"on_each_member's_sign": {"agree": 2, "disagree": 0}, "on_each_pair's_order": {"agree": 1, "disagree": 0}, "mean_difference": -0.065, "mean_absolute_difference_as_percent_of_the_mean_size": 20.0, "mean_absolute_difference_in_changes_between_members_as_percent_of_their_mean_size": 2.9}}}, {"quantity": "shift from the substrate's own line, of a surface atom that the species has changed, in eV", "methods_and_checks": ["Plane-wave PAW DFT in VASP 6.6.1, as the difference of total energies with and without a core hole, corrected on a surface for the hole's periodic images. Each functional takes the same structure, which r²SCAN+rVV10 in our DFT code relaxed, mostly from a learned potential's proposal. Each element's binding energies are tied to one measured line, so the functionals' agreement on their size shows little, and it's their changes between members that test them. The runs have a frozen core, and on our test molecules r²SCAN's 2p shifts of Al, Si, P and S were on average 6 to 7% larger than all-electron PySCF's, by up to 0.6 eV, and some metals' were off by as large a share or more. A small shift whose initial- and final-state parts nearly cancel can be off by a larger one. A member with unlike atoms of an element gives the sort that its note names. Unless the quantity names an element, that atom can be of another element from one member to the next, as the one that binds comes first. Outside metals each face has its own zero, its vacuum level, so a change of binding energy between faces includes that of their potentials, and spectra wouldn't show it as it stands. Members can differ in their site and coverage, and their own records have the known errors."], "members": [{"member": "bare monoclinic HfO₂(-111)", "note": "4f7/2 of surface Hf bonded to 6 O, and to S of the species; its sort is unchecked against measurements", "r²SCAN": 0.09, "HSE06": 0.11, "PBEsol": 0.08}, {"member": "hydroxylated monoclinic HfO₂(-111), with 2.3 terminal OH and 2.3 bridging OH per nm²", "note": "4f7/2 of surface Hf bonded to 6 O, and to S of the species; its sort is unchecked against measurements", "r²SCAN": 0.2, "HSE06": 0.23, "PBEsol": 0.19}], "agreement": {"margin": 0.1, "all methods": {"on_each_member's_sign": {"agree": 1, "disagree": 0, "too_close_to_tell": 1}, "on_each_pair's_order": {"agree": 1, "disagree": 0}}, "HSE06 against r²SCAN": {"on_each_member's_sign": {"agree": 1, "disagree": 0, "too_close_to_tell": 1}, "on_each_pair's_order": {"agree": 1, "disagree": 0}, "mean_difference": 0.025, "mean_absolute_difference_as_percent_of_the_mean_size": 17.2, "mean_absolute_difference_in_changes_between_members_as_percent_of_their_mean_size": 9.1}, "PBEsol against r²SCAN": {"on_each_member's_sign": {"agree": 1, "disagree": 0, "too_close_to_tell": 1}, "on_each_pair's_order": {"agree": 1, "disagree": 0}, "mean_difference": -0.01, "mean_absolute_difference_as_percent_of_the_mean_size": 6.9, "mean_absolute_difference_in_changes_between_members_as_percent_of_their_mean_size": 0.0}}}]}